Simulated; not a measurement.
{"material": "Os(0001) on ZrO₂(111) (baddeleyite structure)", "family": "metal films on oxides and halides", "design": {"metal": "Os(0001)", "substrate": "ZrO2(111)"}, "interface": "Os(0001) on ZrO₂(111) (baddeleyite structure)", "metal_structure": "hcp", "model": "A clean film on a clean face, at 0 K. It is strained to a common cell with at least six of its atoms to a layer, and never to a smaller one or a multiple of that, even where the two lattices match, so it usually meets the face at many different sites. The work of adhesion is the work to part them, or twice the metal's surface energy if that is less. The contact angle follows from it by the Young–Dupré equation.", "method": "r²SCAN+rVV10 with PAW at 450 eV, in the DFT code. The learned potential PET-MAD searched for the face's reconstruction and the film's placing, and DFT relaxed the lowest that it found, with the ceramic's lower half held and the film's outer layers rigid. There is no dipole correction. Each material's crystal and surface energy, and an insulator's band edges, were calculated once beforehand, and aren't among this design's timed runs.", "check_against_measurements": {"summary": "The work of adhesion was compared with published wetting, mostly read at second hand (Harding 1970, Ogino 1973, Li 1992, Gladkikh 2015, and others). Nearly all is of liquid drops, whose works were divided by 0.78, the median ratio of the liquids' measured tensions to the calculated surface energies. On 46 pairs, changes were 0.73 J/m² off, against 0.84 for predicting none, but changes of substrate alone were no better than predicting none, and Fe, Co and Ni on silica came out about 1 J/m² too low. So the least change is supported only for a change of metal. A single contact angle, fitted to all pairs, does better, at 0.60. Pairs that reacted in the laboratory were left out, though some are allowed here, such as Ti on MgO. The angle was not scored, and the height and the barrier are unchecked. Three pairs that were found later, on Y₂O₃ and BaTiO₃, were missed by 0.4 to 0.6 J/m², and leave those figures nearly as they are. Only 16 of the listed crystals were compared, so the rest are unchecked, as are films of Sb, Bi and compounds.", "properties": {"work of adhesion": {"bar": "missed, with an error in a change of 0.73 J/m² where at most 0.45 was allowed, and 73% of signs right where 80% were needed", "least_change_taken_as_resolved": "0.8 J/m²"}}, "failed": {"a work of adhesion's change between two substrates": "an error in a change of 0.68 J/m², against a bar of 0.45 and 0.60 for predicting no change"}}, "work_of_adhesion_J_per_m2": 1.57, "work_to_part_J_per_m2": 1.57, "work_to_part_before_sides_relax_J_per_m2": 2.05, "work_to_part_by_PET_MAD_J_per_m2": 1.06, "given_back_as_sides_relax_J_per_m2": {"film": 0.1, "ceramic": 0.38}, "contact_angle_degrees": 125, "metal_surface_energy_J_per_m2": 3.64, "ceramic_surface_energy_mean_of_both_faces_J_per_m2": 1.57, "first_layer_above_highest_ceramic_atom_angstrom": 1.74, "first_layer_to_nearest_ceramic_atom": {"Os–O": {"least_angstrom": 1.99, "mean_angstrom": 2.59, "film_atoms": 15, "film_atoms_near_the_least": 8, "near_means_within_angstrom": 0.35}, "Os–Zr": {"least_angstrom": 2.91, "mean_angstrom": 3.24, "film_atoms": 15, "film_atoms_near_the_least": 9, "near_means_within_angstrom": 0.35}}, "in_the_top_angstrom_of_a_cell_of_the_bare_face": "4 O and 1 Zr", "area_angstrom2": 98.8, "film_principal_strains": [0.0679, -0.0443], "angle_as_laid_between_film_shortest_in_plane_bond_and_face_shortest_repeat_degrees": 27.6, "k_mesh": [4, 2, 1], "electron_barrier_with_HSE06_edges_eV": 1.76, "ceramic_HSE06_gap_on_its_mesh_eV": 5.23, "barrier_range_over_the_middle_atoms_eV": 0.89, "barrier_definition": "The bulk's HSE06 conduction edge, lined up on the electrostatic potential at the slab's middle atoms, less the slab's r²SCAN+rVV10 Fermi level. The range is the span of those atoms' line-ups. That span is between single sites of a thin, relaxed slab, and isn't the mean's error. In 173 test designs the innermost atoms alone moved the mean by at most about 0.25 eV.", "bulk_HSE06_and_r2SCAN_edges_seconds_on_16_CPUs": 103, "crystals": ["ZrO₂ is indexed in P21/c, with a = 5.131 Å, b = 5.232 Å, c = 5.290 Å, β = 99.2°, as DFT relaxed it."], "structure_relaxed_by_PET_MAD": {"cell_angstrom": [[-3.144, 6.743, 0.0], [-11.512, -6.743, 0.0], [0.0, 0.0, 27.148]], "elements": ["O", "O", "O", "O", "O", "O", "O", "O", "Zr", "Zr", "Zr", "Zr", "Zr", "Zr", "Zr", "Zr", "O", "O", "O", "O", "O", "O", "O", "O", "O", "O", "O", "O", "O", "O", "O", "O", "Zr", "Zr", "Zr", "Zr", "Zr", "Zr", "Zr", "Zr", "O", "O", "O", "O", "O", "O", "O", "O", "O", "O", "O", "O", "O", "O", "O", "O", "Zr", "Zr", "Zr", "Zr", "Zr", "Zr", "Zr", "Zr", "O", "O", "O", "O", "O", "O", "O", "O", "Os", "Os", "Os", "Os", "Os", "Os", "Os", "Os", "Os", "Os", "Os", "Os", "Os", "Os", "Os", "Os", "Os", "Os", "Os", "Os", "Os", "Os", "Os", "Os", "Os", "Os", "Os", "Os", "Os", "Os", "Os", "Os", "Os", "Os", "Os", "Os", "Os", "Os", "Os", "Os", "Os", "Os", "Os", "Os", "Os", "Os", "Os", "Os", "Os", "Os", "Os", "Os", "Os", "Os", "Os", "Os", "Os", "Os", "Os", "Os"], "positions_angstrom": [[-4.007, 3.567, 5.5], [-8.192, -3.177, 5.5], [-8.403, 2.902, 5.769], [-12.588, -3.841, 5.769], [-3.177, -1.284, 5.839], [-10.505, -1.284, 5.839], [-6.686, -0.474, 6.024], [-14.014, -0.474, 6.024], [-4.341, 5.273, 6.437], [-8.526, -1.471, 6.437], [-4.935, -1.862, 6.503], [-12.264, -1.862, 6.503], [-2.982, 2.312, 6.693], [-10.31, 2.312, 6.693], [-6.967, 1.599, 6.773], [-11.151, -5.144, 6.773], [-1.545, 0.697, 7.093], [-8.874, 0.697, 7.093], [-4.898, 1.574, 7.156], [-9.082, -5.169, 7.156], [-2.702, 4.116, 7.619], [-6.886, -2.627, 7.619], [-7.02, 3.471, 7.751], [-11.204, -3.272, 7.751], [-4.719, -0.917, 8.326], [-12.047, -0.917, 8.326], [-4.878, 5.175, 8.499], [-9.062, -1.568, 8.499], [-6.898, 0.945, 8.73], [-11.082, -5.798, 8.73], [-2.964, 1.859, 8.908], [-10.292, 1.859, 8.908], [-4.876, 0.882, 9.282], [-12.204, 0.882, 9.282], [-1.451, 0.402, 9.359], [-8.779, 0.402, 9.359], [-6.757, 4.445, 9.516], [-10.941, -2.299, 9.516], [-3.282, 3.982, 9.626], [-7.485, -2.778, 9.636], [-5.176, 2.998, 9.982], [-9.374, -3.755, 10.005], [-5.47, -2.879, 10.183], [-12.819, -2.743, 10.235], [-3.322, -0.318, 10.384], [-10.614, -0.381, 10.402], [-3.548, 5.769, 10.588], [-7.671, -0.984, 10.565], [-1.088, 1.426, 11.154], [-8.504, 1.344, 11.239], [-5.513, 0.781, 11.299], [-12.74, 0.714, 11.327], [-3.276, 3.326, 11.718], [-7.462, -3.541, 11.719], [-6.635, 4.214, 11.773], [-10.882, -2.691, 11.837], [-8.57, 3.233, 12.202], [-12.787, -3.609, 12.242], [-5.186, 2.706, 12.121], [-9.339, -4.138, 12.193], [-0.052, -0.085, 12.405], [-7.412, -0.038, 12.405], [-3.954, -0.454, 12.412], [-11.194, -0.614, 12.436], [-5.787, -1.442, 12.633], [-13.125, -1.436, 12.869], [-1.933, -0.369, 13.073], [-9.156, -0.93, 12.989], [-6.982, 2.046, 13.113], [-11.119, -4.948, 13.148], [-4.07, 1.383, 13.236], [-11.313, 1.186, 13.429], [-20.594, -5.365, 15.32], [-23.235, -4.04, 15.201], [-18.301, -4.094, 15.146], [-20.918, -2.728, 15.217], [-23.551, -1.286, 15.102], [-16.032, -2.69, 15.244], [-18.633, -1.406, 15.285], [-21.184, -0.03, 15.284], [-13.642, -1.433, 15.099], [-16.367, -0.062, 15.148], [-18.868, 1.292, 15.229], [-11.4, 0.091, 15.275], [-14.081, 1.435, 15.201], [-16.553, 2.704, 15.249], [-14.325, 4.088, 15.246], [-18.985, -5.449, 17.321], [-21.634, -4.077, 17.34], [-16.707, -4.107, 17.301], [-19.293, -2.794, 17.346], [-21.925, -1.398, 17.324], [-14.401, -2.738, 17.306], [-16.997, -1.405, 17.321], [-19.567, -0.073, 17.357], [-12.125, -1.384, 17.311], [-14.697, -0.068, 17.248], [-17.264, 1.272, 17.313], [-21.29, -6.828, 17.328], [-12.458, 1.329, 17.32], [-14.975, 2.646, 17.333], [-24.156, -2.742, 17.278], [-20.639, -5.425, 19.493], [-23.222, -4.077, 19.493], [-18.337, -4.077, 19.493], [-20.92, -2.728, 19.493], [-23.503, -1.379, 19.493], [-16.034, -2.728, 19.493], [-18.617, -1.379, 19.493], [-21.2, -0.03, 19.493], [-13.732, -1.379, 19.493], [-16.315, -0.03, 19.493], [-18.898, 1.318, 19.493], [-11.429, -0.03, 19.493], [-14.012, 1.318, 19.493], [-16.595, 2.667, 19.493], [-14.293, 4.016, 19.493], [-19.011, -5.425, 21.648], [-21.594, -4.077, 21.648], [-16.708, -4.077, 21.648], [-19.291, -2.728, 21.648], [-21.874, -1.379, 21.648], [-14.406, -2.728, 21.648], [-16.989, -1.379, 21.648], [-19.572, -0.03, 21.648], [-12.103, -1.379, 21.648], [-14.686, -0.03, 21.648], [-17.269, 1.318, 21.648], [-21.313, -6.774, 21.648], [-12.384, 1.318, 21.648], [-14.967, 2.667, 21.648], [-24.177, -2.728, 21.648]]}, "structure_relaxed_by_DFT": {"cell_angstrom": [[-3.144, 6.743, 0.0], [-11.512, -6.743, 0.0], [0.0, 0.0, 27.148]], "elements": ["O", "O", "O", "O", "O", "O", "O", "O", "Zr", "Zr", "Zr", "Zr", "Zr", "Zr", "Zr", "Zr", "O", "O", "O", "O", "O", "O", "O", "O", "O", "O", "O", "O", "O", "O", "O", "O", "Zr", "Zr", "Zr", "Zr", "Zr", "Zr", "Zr", "Zr", "O", "O", "O", "O", "O", "O", "O", "O", "O", "O", "O", "O", "O", "O", "O", "O", "Zr", "Zr", "Zr", "Zr", "Zr", "Zr", "Zr", "Zr", "O", "O", "O", "O", "O", "O", "O", "O", "Os", "Os", "Os", "Os", "Os", "Os", "Os", "Os", "Os", "Os", "Os", "Os", "Os", "Os", "Os", "Os", "Os", "Os", "Os", "Os", "Os", "Os", "Os", "Os", "Os", "Os", "Os", "Os", "Os", "Os", "Os", "Os", "Os", "Os", "Os", "Os", "Os", "Os", "Os", "Os", "Os", "Os", "Os", "Os", "Os", "Os", "Os", "Os", "Os", "Os", "Os", "Os", "Os", "Os", "Os", "Os", "Os", "Os", "Os", "Os"], "positions_angstrom": [[-4.007, 3.567, 5.5], [-8.192, -3.177, 5.5], [-8.403, 2.902, 5.769], [-12.588, -3.841, 5.769], [-3.177, -1.284, 5.839], [-10.505, -1.284, 5.839], [-6.686, -0.474, 6.024], [-14.014, -0.474, 6.024], [-4.341, 5.273, 6.437], [-8.526, -1.471, 6.437], [-4.935, -1.862, 6.503], [-12.264, -1.862, 6.503], [-2.982, 2.312, 6.693], [-10.31, 2.312, 6.693], [-6.967, 1.599, 6.773], [-11.151, -5.144, 6.773], [-1.545, 0.697, 7.093], [-8.874, 0.697, 7.093], [-4.898, 1.574, 7.156], [-9.082, -5.169, 7.156], [-2.702, 4.116, 7.619], [-6.886, -2.627, 7.619], [-7.02, 3.471, 7.751], [-11.204, -3.272, 7.751], [-4.719, -0.917, 8.326], [-12.047, -0.917, 8.326], [-4.878, 5.175, 8.499], [-9.062, -1.568, 8.499], [-6.898, 0.945, 8.73], [-11.082, -5.798, 8.73], [-2.964, 1.859, 8.908], [-10.292, 1.859, 8.908], [-4.876, 0.882, 9.282], [-12.204, 0.882, 9.282], [-1.451, 0.402, 9.359], [-8.779, 0.402, 9.359], [-6.757, 4.445, 9.516], [-10.941, -2.299, 9.516], [-3.278, 3.978, 9.634], [-7.481, -2.776, 9.641], [-5.177, 2.999, 9.972], [-9.392, -3.758, 9.998], [-5.48, -2.867, 10.148], [-12.814, -2.718, 10.225], [-3.312, -0.314, 10.369], [-10.609, -0.376, 10.385], [-3.554, 5.759, 10.588], [-7.694, -0.995, 10.563], [-1.029, 1.452, 11.119], [-8.491, 1.357, 11.204], [-5.511, 0.774, 11.282], [-12.722, 0.703, 11.316], [-3.26, 3.274, 11.689], [-7.466, -3.572, 11.689], [-6.639, 4.205, 11.739], [-10.879, -2.665, 11.848], [-8.568, 3.233, 12.181], [-12.794, -3.613, 12.254], [-5.179, 2.705, 12.136], [-9.343, -4.123, 12.172], [-0.032, -0.068, 12.38], [-7.377, -0.025, 12.388], [-3.946, -0.484, 12.428], [-11.189, -0.604, 12.424], [-5.817, -1.465, 12.589], [-13.132, -1.43, 12.867], [-1.918, -0.26, 13.04], [-9.167, -0.828, 12.995], [-7.0, 2.055, 13.097], [-11.074, -4.954, 13.154], [-4.125, 1.348, 13.244], [-11.375, 1.219, 13.453], [-20.627, -5.393, 15.282], [-23.168, -4.125, 15.177], [-18.34, -4.109, 15.139], [-20.896, -2.738, 15.174], [-23.568, -1.313, 15.094], [-16.047, -2.714, 15.195], [-18.616, -1.423, 15.24], [-21.202, -0.073, 15.25], [-13.672, -1.456, 15.093], [-16.38, -0.057, 15.13], [-18.881, 1.291, 15.229], [-11.426, 0.039, 15.254], [-14.091, 1.425, 15.206], [-16.574, 2.691, 15.215], [-14.351, 4.065, 15.218], [-19.008, -5.48, 17.281], [-21.62, -4.09, 17.279], [-16.729, -4.105, 17.266], [-19.3, -2.782, 17.305], [-21.913, -1.416, 17.299], [-14.43, -2.768, 17.27], [-17.004, -1.427, 17.276], [-19.582, -0.09, 17.318], [-12.126, -1.416, 17.277], [-14.702, -0.072, 17.232], [-17.273, 1.268, 17.29], [-21.321, -6.837, 17.29], [-12.435, 1.301, 17.298], [-15.0, 2.633, 17.292], [-24.173, -2.77, 17.241], [-20.65, -5.435, 19.411], [-23.233, -4.087, 19.411], [-18.348, -4.087, 19.411], [-20.931, -2.738, 19.411], [-23.514, -1.389, 19.411], [-16.045, -2.738, 19.411], [-18.628, -1.389, 19.411], [-21.211, -0.04, 19.411], [-13.743, -1.389, 19.411], [-16.326, -0.04, 19.411], [-18.909, 1.308, 19.411], [-11.44, -0.04, 19.411], [-14.023, 1.308, 19.411], [-16.606, 2.657, 19.411], [-14.304, 4.005, 19.411], [-19.022, -5.435, 21.567], [-21.605, -4.087, 21.567], [-16.719, -4.087, 21.567], [-19.302, -2.738, 21.567], [-21.885, -1.389, 21.567], [-14.417, -2.738, 21.567], [-17.0, -1.389, 21.567], [-19.582, -0.04, 21.567], [-12.114, -1.389, 21.567], [-14.697, -0.04, 21.567], [-17.28, 1.308, 21.567], [-21.324, -6.784, 21.567], [-12.395, 1.308, 21.567], [-14.978, 2.657, 21.567], [-24.188, -2.738, 21.567]]}, "run_times": ["search of a film's placings with PET-MAD (132 atoms): 126 s on 16 vCPUs (AMD EPYC).", "r²SCAN+rVV10 relaxation of a slab, 5 runs (60 to 132 atoms): 59 to 303 s each on 16 vCPUs (AMD EPYC, Intel Xeon).", "r²SCAN+rVV10 levels of a slab (132 atoms): 84 s on 16 vCPUs (AMD EPYC)."]}